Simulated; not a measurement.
{"material": "amorphous Sb₁₇Ge₅Se₅₅Te₂₃", "family": "selector and phase-change alloys", "design": {"base": "Se", "second": "Sb", "second_percent": 17, "third": "Ge", "third_percent": 5, "fourth": "Te", "fourth_percent": 23}, "nominal_atomic_percent": {"Ge": 5.0, "Sb": 17.0, "Se": 55.0, "Te": 23.0}, "method": "One cell of this glass. A learned potential (a NEP) made a melt of about 100 atoms at 1400 K. The DFT code then cooled it on r²SCAN+rVV10's own forces, from 1200 to 300 K at 14 K/ps under 0.3 GPa, at Γ, with large-core PAW datasets, a cutoff of 300 eV, a smearing of 0.15 eV, steps of 10 fs and a loose convergence of the electrons. It then relaxed the atoms and the volume at 0 K, with its usual datasets. One cell's values scatter about the glass's. The load was chosen to bring six trial glasses near their measured densities when a learned potential cooled them. So fast a quench leaves more disorder than a real glass has, and the composition may really crystallise or unmix. The DFT code calculated the cells in r²SCAN+rVV10 at Γ, without spin. A cell counts as relaxed if no force is over 0.15 eV/Å. A learned potential proposes how the ions follow a strain or a field, and directions in which it slides are pinned. That can leave one cell's modulus a fifth too high. The moduli are Voigt's averages, an upper bound. Neighbours are counted within 0.4 Å of the sum of their covalent radii but not across four-membered rings, and their means are over the atoms. The mean bond length averages each kind of bond's median. The formation energy is from the elements' crystals, in the same build and at the same cutoff but on their own k-meshes, with no correction. The electrons' responses are plain r²SCAN's. ε∞ and the Born charges are by perturbation theory, on a shifted 2×2×2 mesh. The spectrum is the DFT code's, of independent electrons on a 2×2×2 mesh, with the empty bands raised by HSE06's shift. Tauc's line is fitted where α is 100,000 to 400,000 per cm. The index is at 1550 nm, from that spectrum alone. The index leaves out the defects' absorption, below the Tauc gap or under 0.25 eV in r²SCAN. From that cut up to the foot of the range of Tauc's fit, or to 0.2 eV above the cut if that is higher, ε₂ is capped by a curve of Tauc's form, (1 − cut/E)², which is scaled to meet the spectrum there, so that ε₂ falls to zero with no step. That shape is a choice. The cut, and the share of ε₂ that the cap keeps, are the whole glass's. A nearly gapless cell's index can be a fifth from the others'. In plain r²SCAN this cell's gap is 1.06 eV at Γ, but 0.94 eV on the spectrum's mesh, so a gap at Γ overstates its band gap.", "check_against_measurements": "None of these values has been checked against measurements.", "atoms_in_the_cell": {"Ge": 5, "Sb": 18, "Se": 57, "Te": 24}, "density_g_per_cm3": 4.96, "youngs_modulus_gpa": null, "mean_coordination": 2.308, "mean_bond_length_angstrom": 2.577, "formation_energy_ev_per_atom": -0.048, "static_dielectric_constant": 20.657, "refractive_index": 3.217, "tauc_gap_ev": 1.226, "bulk_modulus_gpa": null, "shear_modulus_gpa": null, "electronic_dielectric_constant": 10.289, "hse06_gap_between_levels_at_gamma_ev": 1.47, "failures": [], "structure_relaxed_by_dft": {"cubic_cell_side_angstrom": 15.019, "positions_angstrom": {"Ge": [[3.652, 10.835, 14.284], [3.75, 9.909, 6.02], [10.566, 9.938, 11.01], [5.713, 2.082, 4.441], [8.966, 13.216, 2.352]], "Sb": [[2.798, 9.286, 2.336], [11.851, 11.731, 4.203], [8.018, 13.066, 13.96], [13.718, 7.86, 3.77], [10.519, 12.201, 8.322], [8.432, 8.804, 8.753], [3.037, 12.357, 9.121], [1.959, 1.602, 9.132], [14.85, 13.387, 11.026], [12.814, 5.7, 7.057], [0.804, 12.078, 0.789], [9.446, 1.259, 12.215], [2.616, 6.844, 13.764], [14.027, 8.343, 12.266], [7.594, 3.801, 14.639], [2.974, 8.303, 9.861], [6.293, 13.636, 4.709], [13.895, 4.844, 10.713]], "Se": [[8.442, 10.82, 10.458], [4.742, 9.882, 3.861], [10.552, 2.48, 6.771], [7.925, 4.016, 9.123], [4.531, 0.266, 3.55], [1.368, 14.292, 2.909], [6.465, 5.604, 10.091], [10.818, 12.723, 1.071], [5.083, 9.894, 9.261], [10.263, 13.817, 11.672], [11.081, 9.908, 13.312], [6.991, 12.443, 1.242], [0.86, 13.857, 8.639], [2.988, 4.253, 13.548], [4.624, 9.041, 0.511], [4.372, 7.906, 12.099], [8.547, 7.892, 5.042], [12.665, 13.754, 2.822], [5.86, 13.52, 12.598], [13.441, 0.586, 10.897], [12.288, 11.053, 9.876], [4.717, 2.575, 6.567], [9.052, 9.013, 14.088], [14.873, 5.1, 5.569], [9.838, 10.086, 6.998], [3.324, 12.745, 0.647], [6.739, 6.268, 14.498], [2.325, 6.787, 2.951], [8.38, 0.601, 14.559], [13.589, 2.807, 13.406], [14.197, 6.803, 8.981], [10.345, 7.693, 10.212], [3.828, 0.43, 10.42], [3.346, 12.195, 6.435], [9.95, 4.33, 13.526], [8.533, 5.943, 6.331], [11.443, 14.87, 9.894], [14.397, 8.467, 14.851], [9.08, 12.311, 4.507], [12.447, 2.628, 8.148], [12.5, 6.249, 12.407], [5.632, 9.009, 7.13], [1.052, 6.808, 11.661], [11.558, 3.823, 10.029], [12.618, 2.578, 3.474], [8.688, 0.633, 2.608], [1.884, 8.573, 6.599], [9.564, 6.028, 2.045], [1.394, 10.472, 13.671], [12.369, 7.994, 5.906], [6.746, 1.617, 12.077], [7.913, 0.791, 4.892], [14.58, 14.443, 4.416], [12.377, 7.263, 0.362], [2.665, 4.248, 9.534], [8.737, 3.806, 2.028], [1.392, 10.537, 9.946]], "Te": [[11.562, 8.86, 2.2], [8.382, 6.983, 12.597], [2.698, 1.009, 6.472], [14.667, 2.571, 5.079], [11.424, 2.254, 14.506], [7.907, 0.269, 8.474], [12.883, 4.721, 2.037], [12.739, 12.847, 6.655], [7.519, 7.452, 2.709], [10.37, 4.387, 5.077], [6.1, 2.093, 9.66], [1.624, 14.811, 12.633], [4.224, 4.096, 0.802], [14.792, 10.538, 4.168], [6.06, 13.497, 7.55], [2.322, 3.234, 2.822], [4.444, 5.685, 8.485], [5.374, 11.007, 12.368], [0.07, 10.469, 6.906], [14.905, 4.242, 0.221], [0.88, 1.382, 1.376], [3.908, 6.002, 4.763], [14.478, 14.051, 14.293], [6.105, 4.611, 3.562]]}}, "notes_on_the_results": {"why_null": "Values of youngs_modulus_gpa, bulk_modulus_gpa and shear_modulus_gpa that aren't known to be sound are left out."}, "run_times": ["melt and quench on a learned NEP in LAMMPS, and an anneal on PET-MAD-S 1.6, of which only 4 hot melts are used here, 6 runs (96 to 104 atoms): 646 to 1,484 s each on 4 vCPUs (AMD EPYC, Intel Xeon).", "r²SCAN+rVV10 dynamics in the DFT code, for one of a quench's four stages, 16 runs (96 to 104 atoms): 221 to 406 s each on one H100.", "r²SCAN+rVV10 relaxation, 4 runs (96 to 104 atoms): 124 to 329 s each on 8 vCPUs (AMD EPYC).", "r²SCAN optical spectrum and HSE06 levels in the DFT code, 4 runs (96 to 104 atoms): 156 to 316 s each on 16 vCPUs (AMD EPYC, Intel Xeon).", "r²SCAN+rVV10 elastic constants in the DFT code, with the ions' moves proposed by the learned potential PET-MAD-S 1.6, 4 runs (96 to 104 atoms): 181 to 295 s each on 16 vCPUs (AMD EPYC, Intel Xeon).", "r²SCAN response to a field in the DFT code, 4 runs (96 to 104 atoms): 23 to 32 s each on one H100.", "r²SCAN+rVV10 force constants in the DFT code, along moves proposed by the learned potential PET-MAD-S 1.6, 4 runs (96 to 104 atoms): 176 to 286 s each on 16 vCPUs (AMD EPYC, Intel Xeon)."]}